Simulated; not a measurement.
{"formula": "DyAl3(BO3)4", "space_group": "R32", "property": "electronic permittivity and Born charges", "method": {"name": "HSE06 perturbation theory, with the ions held, on the structure from r²SCAN", "program": "our DFT code", "known_error": "In our tests of HSE06 on 19 crystals without moments, the electronic permittivity was typically 2% from the measured one, and at worst 35% too low, but no tested crystal had 4f in the core."}, "notes": ["The indices and the reflectance, at normal incidence, hold well below the gap and above the vibrations, and the polarisability is by Clausius and Mossotti's relation. A single permittivity is a mean over directions, and the single index and the reflectance follow from the mean electronic permittivity. The principal indices are listed lowest first, and the birefringence is their spread.", "Tensors have x along a and y in the plane of a and b, and a Born tensor is that of the atom at its site's listed position, with a row for each direction of the field. An element's sites are numbered in the structure's order.", "The structure's stability wasn't tested in HSE06.", "The remaining notes are on the crystal's structure and ground state.", "Dy is calculated as trivalent, with its 4f electrons held in the core, so their moment and levels are left out. Its PAW file is pslibrary's, regenerated with an added f projector that was set by agreement with VASP.", "The gap in r²SCAN is usually too narrow, but the 4f levels that are left out, above all Pr's and Tb's, can really lie inside a wide gap, and make the real one narrower still."], "values": {"electronic_permittivity": 3.02, "refractive_index": 1.74, "principal_refractive_indices": [1.689, 1.761, 1.761], "birefringence": 0.073, "reflectance_below_the_gap": 0.073, "electronic_polarisability_Å3_per_formula_unit": 17.2, "electronic_permittivity_tensor": [[3.1, 0, 0], [0, 3.1, 0], [0, 0, 2.85]], "born_charges_e": [{"site": "Dy", "mean": 3.79, "tensor": [[3.83, 0, 0], [0, 3.83, 0], [0, 0, 3.71]]}, {"site": "Al", "mean": 3.22, "tensor": [[3.2, 0, 0], [0, 3.26, 0.05], [0, 0.07, 3.19]]}, {"site": "B1", "mean": 2.28, "tensor": [[2.86, 0, 0], [0, 2.86, 0], [0, 0, 1.12]]}, {"site": "B2", "mean": 2.22, "tensor": [[2.53, 0, 0], [0, 2.94, 0.14], [0, -0.03, 1.2]]}, {"site": "O1", "mean": -1.86, "tensor": [[-2.52, 0, 0], [0, -1.62, -0.13], [0, -0.08, -1.43]]}, {"site": "O2", "mean": -1.83, "tensor": [[-2.6, 0, 0], [0, -1.43, -0.26], [0, -0.21, -1.46]]}, {"site": "O3", "mean": -1.89, "tensor": [[-2.47, 0.07, -0.12], [0.08, -1.64, -0.34], [-0.09, -0.35, -1.56]]}]}, "structure": {"cell": {"a": 9.283, "c": 7.219}, "sites": [["Dy", "3a", 0, 0, 0], ["Al", "9d", 0.5557, 0, 0], ["B", "3b", 0, 0, 0.5], ["B", "9e", 0.4431, 0, 0.5], ["O", "9e", 0.5914, 0, 0.5], ["O", "9e", 0.8512, 0, 0.5], ["O", "18f", 0.0331, 0.2169, 0.1879]], "relaxed_in": "r²SCAN", "starting_structure": "a measured one from the Crystallography Open Database"}, "ground_state": {"method": "r²SCAN", "program": "our DFT code", "energy_above_hull_meV_per_atom": 0, "magnetic_order_without_4f_moments": "none"}, "run_times": {"this_property": ["Our DFT code, HSE06 single point (20 atoms, 3×3×3 k-mesh): 17 s on 16 vCPUs (AMD EPYC).", "Our DFT code, HSE06 DFPT permittivity and Born charges with their ground state (20 atoms, 3×3×3 k-mesh): 2.3 min on 16 vCPUs (AMD EPYC).", "Together these used 41 vCPU-minutes."]}}